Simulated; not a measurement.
{"formula": "PdIn", "space_group": "Pm-3m", "property": "the elastic constants, and the bulk, shear and Young's moduli, in a hybrid", "method": {"name": "small strains in a hybrid, starting from the crystal as relaxed in r²SCAN0", "program": "dft", "run_in": "r²SCAN0", "as_run": ["The DFT code strained the relaxed crystal in r²SCAN0. Its stresses are corrected for a coarse k-mesh by runs of r²SCAN. r²SCAN has next to no gap there, so a second coarse mesh checks that correction. With unscreened exchange a metal's shear constants may be further off."], "in_general": "The crystal is strained slightly along each independent direction, in the hybrid that relaxed it and its own magnetic order. Each cell's atoms are relaxed on a coarse k-mesh, and r²SCAN's change of stress on a fine one corrects for that, except in a magnetic or correlated insulator, or where a strain nearly closes r²SCAN's gap. The moduli are Hill's means at 0 K. The DFT code relaxes the crystal and each strained cell's atoms, and gives the stresses. Our own scripts combine them and fit the constants.", "caveats": ["Those differ slightly, which adds to the error of any difference between the runs, and can by itself fail a check."]}, "notes": ["The DFT code strained the relaxed crystal in r²SCAN0. Its stresses are corrected for a coarse k-mesh by runs of r²SCAN. r²SCAN has next to no gap there, so a second coarse mesh checks that correction. With unscreened exchange a metal's shear constants may be further off."], "structure": {"cell": {"a": 3.249}, "sites": [["Pd", "1a", 0, 0, 0], ["In", "1b", 0.5, 0.5, 0.5]], "relaxed_in": "r²SCAN0", "starting_structure": "a calculated one from the Materials Project"}, "values": {"bulk_modulus_in_GPa": 142, "shear_modulus_in_GPa": 42, "Young's_modulus_in_GPa": 116}, "notes_on_the_results": {"notes": ["Elastic constants in GPa (atoms relaxed under strains of about 2%): C₁₁ = 173, C₁₂ = 127, C₄₄ = 64.2.", "A polycrystal, by Hill's mean: bulk modulus 142 GPa, shear modulus 42.3 GPa, Young's modulus 116 GPa, Poisson's ratio 0.36.", "With 2,048 k-points on the coarse mesh in place of 1,372, the bulk and shear moduli are 143 and 39.6 GPa, and single strains' stiffnesses move by up to 27%.", "Held at r²SCAN0's lattice and not its own, and with its atoms relaxed, r²SCAN gives a bulk modulus of 146 GPa and a shear modulus of 38.0 GPa."], "on_the_method": {"caveats": ["With 2,048 k-points on the coarse mesh in place of 1,372, the bulk and shear moduli are 143 and 39.6 GPa, and single strains' stiffnesses move by up to 27%."]}}, "run_times": {"this_calculation": ["r²SCAN relaxation in a fixed cell for the elastic constants (2 atoms, 25×25×25 k-mesh, 1 step): 8 s on 4 vCPUs (AMD EPYC).", "r²SCAN relaxation in a fixed cell for the elastic constants, 2 runs (2 atoms, 25×25×25 k-mesh, 1 step): 20 s each on 16 vCPUs (AMD EPYC).", "r²SCAN0 relaxation in a fixed cell for the elastic constants, 2 runs (2 atoms, 1,372 k-points, 1 step): 1.9 to 2.0 min each on 16 vCPUs (AMD EPYC).", "r²SCAN single point for the elastic constants, 4 runs (2 atoms): from 5 s (1,372 k-points) to 7 s (2,048 k-points) on 4 vCPUs (AMD EPYC), summing to 24 s.", "r²SCAN single point for the elastic constants, 2 runs (2 atoms, 25×25×25 k-mesh): 20 to 23 s each on 4 vCPUs (AMD EPYC).", "r²SCAN0 single point for the elastic constants, 2 runs (2 atoms, 2,048 k-points): 72 s to 2.1 min each on 16 vCPUs (AMD EPYC).", "Together these used 2.2 vCPU-hours."]}}